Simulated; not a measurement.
{"formula": "Ca2SnGeN4", "space_group": "Pmn2_1", "property": "effective masses", "method": {"name": "r²SCAN without spin–orbit coupling or phonons, as the bare bands' conductivity masses, averaged over each edge's carriers at 300 K", "program": "The DFT code and BoltzTraP2 26.3.1", "known_error": "We have no test on bands as narrow as its holes', whose masses depend strongly on the functional, and whose real carriers often hop as small polarons, while in our tests the electrons' masses of 12 semiconductors were 8% off HSE06's."}, "notes": ["A carrier's mass is the harmonic mean over directions.", "The distance to the next band is the least at one k-point, among the states within 0.1 eV of the edge.", "Coordinates of k are in the reciprocal axes of the conventional cell.", "The remaining notes are on the crystal's structure and ground state.", "The gap in r²SCAN is typically 20 to 30% too narrow, by our tests."], "caution": "Some of these results are doubtful; see the notes after them.", "structure": {"cell": {"a": 6.753, "b": 6.608, "c": 5.441}, "sites": [["Ca", "4b", 0.2484, 0.1703, 0], ["Sn", "2a", 0, 0.3564, 0.4799], ["Ge", "2a", 0, 0.6546, 0.9745], ["N", "2a", 0, 0.3951, 0.1025], ["N", "2a", 0, 0.6341, 0.6358], ["N", "4b", 0.234, 0.8088, 0.053]], "relaxed_in": "r²SCAN", "starting_structure": "a calculated one from the Alexandria database"}, "values": {"electron_mass_mₑ": 0.22, "electron_masses_by_direction_mₑ": {"along a": 0.15, "along c": 0.29, "along b": 0.32}, "electron_density_of_states_mass_mₑ": 0.23, "effective_density_of_conduction_states_at_300_K_per_cm3": 2.8e+18, "conduction_bottom_at": "Γ", "distance_to_the_next_conduction_band_eV": 1.97, "hole_mass_mₑ": 3.4, "hole_masses_by_direction_mₑ": {"along a": 1.7, "along b": 6.4, "along c": 8.9}, "hole_density_of_states_mass_mₑ": 6.4, "effective_density_of_valence_states_at_300_K_per_cm3": 4.1e+20, "valence_top_at": "near k = (0, 0.3, 0)", "distance_to_the_next_valence_band_eV": 0.0}, "ground_state": {"method": "r²SCAN", "program": "dft", "energy_above_hull_meV_per_atom": 96, "magnetic_order": "none"}, "notes_on_the_results": {"notes": ["HSE06 puts the valence top at zone-boundary point k = (0, 0.5, 0), so the holes' masses may differ from these."]}, "run_times": {"this_property": ["r²SCAN single point with band energies, 6 runs (16 atoms, 48 k-points): from 12 s (bands at 54 k-points) to 32 s (bands at 320 k-points) on 16 vCPUs (AMD EPYC), summing to 2.1 min.", "r²SCAN single point with band energies (16 atoms, 48 k-points, bands at 1 k-point): 18 s on 4 vCPUs (AMD EPYC).", "BoltzTraP2, band interpolation and Boltzmann transport (16 atoms, 6 bands, 686 irreducible k-points): 28 s on 4 vCPUs (AMD EPYC).", "Together these used 37 vCPU-minutes."]}}